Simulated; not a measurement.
{"formula": "Ag", "space_group": "Im-3m", "property": "optical response and colour of a metal", "method": {"name": "r²SCAN", "program": "dft", "known_error": "In our tests on 21 metals, its reflectance near 633 nm missed the measured one by 4 percentage points in the median, but by 19 to 28 in copper, TiN and AuAl₂, and in an earlier test by 38 in VN."}, "notes": ["The spectrum is that of independent particles, without local fields or spin–orbit coupling. The free electrons' damping isn't calculated, but taken as 0.1 eV. The transitions between bands are smeared by 0.1 eV, and their lifetimes, which would smooth peaks and dips, are left out.", "A reflectance is a flat surface's at normal incidence, and the colour is that of its mirror reflection in daylight. They and ε are means over polarisations. The film is free-standing and has that mean ε, and the sunlight is AM1.5G. The sphere is far smaller than the wavelength, and a value for a range is a mean over photon energy.", "r²SCAN puts the filled d bands of Ag too high, so any transitions from them begin too low, in a true metal by some tenths of an eV.", "The lowest plasmon is taken as the first energy at which ε₁ rises through zero with an ε₂ under 2, or under 5 if that zero is sharp."], "caution": "The crystal's structure or ground state is in some doubt; see the notes after the results.", "values": {"unscreened_plasma_energy_of_free_electrons_eV": 9.38, "lowest_plasmon_eV": null, "interband_onset_eV": 3.04, "reflectance_percent": {"450 nm": 95, "550 nm": 97, "633 nm": 97, "650 nm": 97}, "permittivity_at_633_nm": {"ε1": -18, "ε2": 1.2}, "interband_ε2": {"0.5 eV": 0.0, "0.75 eV": 0.0, "1 eV": 0.0, "1.25 eV": 0.0, "1.5 eV": 0.0, "2 eV": 0.0, "3 eV": 0.75, "5 eV": 3.7}, "plasmonic_quality_−ε1/ε2_at_633_nm": 15, "colour_CIELAB": {"L*": 99, "a*": -1, "b*": 2, "C*": 3}, "sunlight_absorbed_by_an_opaque_piece_percent": 6, "daylight_through_a_10_nm_film_percent": 59, "absorption_of_a_small_sphere_in_water_um2_per_um3": {"400 to 700 nm": 55, "700 to 1350 nm": 0.36}, "mean_interband_ε2_from_800_to_2500_nm": 0.0}, "measured": ["Measured on Ag (Fm-3m): plasma energy 9.02 eV (Drude fit to optical data).", "Measured on Ag (Fm-3m): plasma energy 9 eV.", "Measured on Ag (Fm-3m): plasma energy 9.2 eV (optical constants)."], "structure": {"cell": {"a": 3.265}, "sites": [["Ag", "2a", 0, 0, 0]], "relaxed_in": "r²SCAN", "starting_structure": "a calculated one from the Open Quantum Materials Database"}, "ground_state": {"method": "r²SCAN", "program": "dft", "energy_above_hull_meV_per_atom": 30, "magnetic_order": "none"}, "notes_on_the_results": {"notes": ["The mean ε₁ first rises through zero at 3.84 eV, but with an ε₂ of 3.5 that is too damped to count as a plasmon. With such a loss a zero counts only if its width is under a fifth of its energy, and this one's width is more than that energy. The mean ε has no plasmon up to 24 eV.", "Up to 8 eV, the mean ε₂ of the transitions between bands has a local peak of 4.1 at 4.4 eV. It first reaches 1 at 3.04 eV.", "Between 0.5 and 5 eV, a small sphere of it in water absorbs with its most prominent peak at 2.92 eV, where its cross-section for each volume is 443 μm² per μm³ and ε is −3.7 + 0.67i. The sphere's plasmon needs ε₁ near −3.5 and a small ε₂.", "The remaining notes are on the crystal's structure and ground state.", "Another structure of this formula, a measured one (COD 9013045) in space group Fm-3m, lies 29 meV per atom below the crystal."]}, "run_times": {"this_property": ["r²SCAN single point with independent-particle optics (1 atom, 15×15×15 k-mesh, 17 bands, k·p interpolation between the k-points): 16 s on 4 vCPUs (AMD EPYC)."]}}